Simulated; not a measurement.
{"formula": "C9H10Br2O", "space_group": "P-1", "property": "electric field gradients and quadrupole couplings", "method": {"name": "r²SCAN+rVV10", "program": "dft", "known_error": "In our tests on 74 crystals, 83 quadrupole couplings of various elements lay typically 10% from the measured ones, and within 25% four times in five, though small ones can be far off."}, "notes": ["The gradients are for atoms at rest. Vzz is the tensor's principal value of largest size. A coupling is the size of eQVzz/h, for the isotope's tabulated quadrupole moment Q (Stone, IAEA, INDC(NDS)-0833, 2021). A site's number counts its element's sites in the structure's order.", "Our tests had no ²H. Where water or a CH₃, NH₃ or NH₄ group turns, a measured coupling is an average, and can be far smaller.", "The remaining notes are on the crystal's structure and ground state.", "In a crystal of molecules, the gap in r²SCAN+rVV10 was typically 35 to 45% narrower than by G₀W₀ in our tests."], "structure": {"cell": {"a": 7.303, "b": 8.693, "c": 8.778, "alpha": 67.32, "beta": 76.47, "gamma": 67.85}, "sites": [["C", "2i", 0.0115, 0.3456, 0.3529], ["C", "2i", 0.0958, 0.2121, 0.1284], ["C", "2i", 0.1096, 0.1957, 0.2898], ["C", "2i", 0.1896, 0.0733, 0.0669], ["C", "2i", 0.2251, 0.0346, 0.394], ["C", "2i", 0.2536, 0.0122, 0.566], ["C", "2i", 0.3004, 0.9127, 0.171], ["C", "2i", 0.3168, 0.8949, 0.3331], ["C", "2i", 0.3957, 0.7832, 0.9585], ["H", "2i", 0.0113, 0.6913, 0.513], ["H", "2i", 0.0086, 0.3364, 0.0482], ["H", "2i", 0.1125, 0.0321, 0.6451], ["H", "2i", 0.176, 0.092, 0.9403], ["H", "2i", 0.2447, 0.8118, 0.9331], ["H", "2i", 0.3203, 0.1065, 0.5644], ["H", "2i", 0.3508, 0.8798, 0.6239], ["H", "2i", 0.4052, 0.769, 0.4108], ["H", "2i", 0.4579, 0.8853, 0.872], ["H", "2i", 0.4891, 0.6564, 0.9462], ["O", "2i", 0.3982, 0.7679, 0.1258], ["Br", "2i", 0.1835, 0.4985, 0.2892], ["Br", "2i", 0.2488, 0.5066, 0.7224]], "relaxed_in": "r²SCAN+rVV10", "starting_structure": "a measured one from the Crystallography Open Database"}, "values": {"sites": {"C1": {"Vzz_1e21_V_per_m2": -4.36, "asymmetry": 0.72}, "C2": {"Vzz_1e21_V_per_m2": 3.16, "asymmetry": 0.03}, "C3": {"Vzz_1e21_V_per_m2": -1.48, "asymmetry": 0.57}, "C4": {"Vzz_1e21_V_per_m2": 1.87, "asymmetry": 0.26}, "C5": {"Vzz_1e21_V_per_m2": 2.98, "asymmetry": 0.22}, "C6": {"Vzz_1e21_V_per_m2": 0.79, "asymmetry": 0.29}, "C7": {"Vzz_1e21_V_per_m2": -3.65, "asymmetry": 0.01}, "C8": {"Vzz_1e21_V_per_m2": 1.9, "asymmetry": 0.2}, "C9": {"Vzz_1e21_V_per_m2": 4.69, "asymmetry": 0.06}, "H1": {"Vzz_1e21_V_per_m2": 2.73, "asymmetry": 0.01, "isotope": "2H", "quadrupole_coupling_size_MHz": 0.189, "highest_NQR_line_MHz": 0.142}, "H2": {"Vzz_1e21_V_per_m2": 2.84, "asymmetry": 0.06, "isotope": "2H", "quadrupole_coupling_size_MHz": 0.196, "highest_NQR_line_MHz": 0.15}, "H3": {"Vzz_1e21_V_per_m2": 2.75, "asymmetry": 0.03, "isotope": "2H", "quadrupole_coupling_size_MHz": 0.19, "highest_NQR_line_MHz": 0.144}, "H4": {"Vzz_1e21_V_per_m2": 2.92, "asymmetry": 0.09, "isotope": "2H", "quadrupole_coupling_size_MHz": 0.202, "highest_NQR_line_MHz": 0.156}, "H5": {"Vzz_1e21_V_per_m2": 2.68, "asymmetry": 0.09, "isotope": "2H", "quadrupole_coupling_size_MHz": 0.185, "highest_NQR_line_MHz": 0.143}, "H6": {"Vzz_1e21_V_per_m2": 2.75, "asymmetry": 0.03, "isotope": "2H", "quadrupole_coupling_size_MHz": 0.19, "highest_NQR_line_MHz": 0.144}, "H7": {"Vzz_1e21_V_per_m2": 2.79, "asymmetry": 0.05, "isotope": "2H", "quadrupole_coupling_size_MHz": 0.193, "highest_NQR_line_MHz": 0.147}, "H8": {"Vzz_1e21_V_per_m2": 2.83, "asymmetry": 0.08, "isotope": "2H", "quadrupole_coupling_size_MHz": 0.195, "highest_NQR_line_MHz": 0.151}, "H9": {"Vzz_1e21_V_per_m2": 2.67, "asymmetry": 0.09, "isotope": "2H", "quadrupole_coupling_size_MHz": 0.185, "highest_NQR_line_MHz": 0.143}, "H10": {"Vzz_1e21_V_per_m2": 2.78, "asymmetry": 0.09, "isotope": "2H", "quadrupole_coupling_size_MHz": 0.192, "highest_NQR_line_MHz": 0.148}, "O": {"Vzz_1e21_V_per_m2": 17.0, "asymmetry": 0.68, "isotope": "17O", "quadrupole_coupling_size_MHz": 10.5, "highest_NQR_line_MHz": 2.94}, "Br1": {"Vzz_1e21_V_per_m2": 72.3, "asymmetry": 0.04, "Vzz_axis": "towards a neighbouring C", "isotope": "79Br", "quadrupole_coupling_size_MHz": 540, "highest_NQR_line_MHz": 270}, "Br2": {"Vzz_1e21_V_per_m2": 78.4, "asymmetry": 0.04, "Vzz_axis": "towards a neighbouring C", "isotope": "79Br", "quadrupole_coupling_size_MHz": 586, "highest_NQR_line_MHz": 293}}}, "ground_state": {"method": "r²SCAN+rVV10", "program": "dft", "energy_above_hull_meV_per_atom": 173, "magnetic_order": "none"}, "notes_on_the_results": {"notes": ["By Löwdin's projections, Br1's p orbital along the axis of Vzz holds 1.22 electrons, and the two across it 1.96 each on average; Br2's p orbital along the axis of Vzz holds 1.17 electrons, and the two across it 1.95 each on average. These counts move charge from anions to cations, so they compare only between sites with like neighbours, and to about 0.03 electron. In our tests such counts followed large changes of a gradient, but not always those of about 10%."]}, "run_times": {"this_property": ["r²SCAN+rVV10 single point with electric field gradients (44 atoms, 80 k-points): 22 s on 16 vCPUs (AMD EPYC).", "r²SCAN+rVV10 single point (44 atoms, 80 k-points): 26 s on 16 vCPUs (AMD EPYC).", "Together these used 13 vCPU-minutes."]}}